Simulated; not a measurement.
{"series": "Co in elemental metals, between the sites", "what_changes": "the host", "about": "These values are gathered from the members' own records, and the series may have further members that aren't given here. A pair of members is compared in the methods that have both. The methods disagree on it if two put it in opposite orders, each by more than any stated margin, and it's otherwise too close to tell if one is within that margin. Signs are counted likewise. A percentage is null where the mean size is within the margin. Agreement between methods doesn't show that they're right.", "quantities": [{"quantity": "the solution energy from the guest's element, in eV", "methods_and_checks": [{"for": ["Ti", "Zr", "Nb", "Hf", "Ta", "β-Ta", "β-W"], "about": "Calculated in the DFT code at 0 K, at r²SCAN's structures, which began from a learned potential's search. The other methods are single points. These solution energies haven't been checked against measurements."}, {"for": ["V"], "about": "The other methods are single points. These solution energies haven't been checked against measurements."}], "members": [{"member": "Ti", "r²SCAN": 1.19, "PBEsol": 0.95, "RPBE": 1.08, "optB86b-vdW": 0.97}, {"member": "V"}, {"member": "Zr", "r²SCAN": 0.93, "PBEsol": 0.59, "RPBE": 0.69, "optB86b-vdW": 0.59}, {"member": "Nb", "r²SCAN": 2.06, "PBEsol": 2.09, "RPBE": 1.97, "optB86b-vdW": 2.03}, {"member": "Hf", "r²SCAN": 1.46, "PBEsol": 1.15, "RPBE": 1.21, "optB86b-vdW": 1.14}, {"member": "Ta", "r²SCAN": 2.56, "PBEsol": 2.61, "RPBE": 2.41, "optB86b-vdW": 2.53}, {"member": "β-Ta", "r²SCAN": 1.44, "PBEsol": 1.18, "RPBE": 1.26, "optB86b-vdW": 1.14}, {"member": "β-W", "r²SCAN": 4.92, "PBEsol": 4.55, "RPBE": 4.52, "optB86b-vdW": 4.44}]}, {"quantity": "the migration barrier as an interstitial, along the easiest direction, in eV", "methods_and_checks": [{"for": ["Ti", "Zr", "Nb", "Hf", "Ta", "β-Ta", "β-W"], "about": "Calculated in the DFT code at 0 K, at r²SCAN's structures, which began from a learned potential's search. The other methods are single points. Fast diffusers' activation energies in Ti and Zr were on average 24% off the measured ones. That misses our mark for the values."}, {"for": ["V"], "about": "The other methods are single points. Fast diffusers' activation energies in Ti and Zr were on average 24% off the measured ones. That misses our mark for the values."}], "members": [{"member": "Ti", "note": "Its own record lists a doubt.", "r²SCAN": 0.14, "PBEsol": 0.08, "RPBE": 0.05, "optB86b-vdW": 0.05}, {"member": "V"}, {"member": "Zr", "note": "Its own record lists a doubt.", "r²SCAN": 0.31, "PBEsol": 0.35, "RPBE": 0.35, "optB86b-vdW": 0.36}, {"member": "Nb", "r²SCAN": 0.05, "PBEsol": 0.05, "RPBE": 0.05, "optB86b-vdW": 0.05}, {"member": "Hf", "note": "Its own record lists a doubt.", "r²SCAN": 0.17, "PBEsol": 0.25, "RPBE": 0.23, "optB86b-vdW": 0.26}, {"member": "Ta", "r²SCAN": 0.04, "PBEsol": 0.04, "RPBE": 0.04, "optB86b-vdW": 0.04}, {"member": "β-Ta", "r²SCAN": 1.18, "PBEsol": 1.16, "RPBE": 1.07, "optB86b-vdW": 1.13}, {"member": "β-W", "r²SCAN": 0.62, "PBEsol": 0.55, "RPBE": 0.55, "optB86b-vdW": 0.55}]}]}